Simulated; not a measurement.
{"series": "Metals at charge +2 in organosilicate glass (SiCOH) with CH₂ as a quarter of its bridges", "what_changes": "the metal", "about": "These values are gathered from the members' own records, and the series may have further members that aren't given here. A pair of members is compared in the methods that have both. The methods disagree on it if two put it in opposite orders, each by more than any stated margin, and it's otherwise too close to tell if one is within that margin. Signs are counted likewise. A percentage is null where the mean size is within the margin. Agreement between methods doesn't show that they're right.", "quantities": [{"quantity": "the barrier to moving 10 Å from the lowest site, in eV", "methods_and_checks": ["Plane-wave PAW DFT, at Γ, as means over one to four periodic amorphous cells. The cells were quenched by a learned potential, or built by bond switching with an assumed chemistry and annealed by one, and then relaxed by DFT. r²SCAN found the structures. The other methods are single points at its lowest sites and its one or two highest tops, and may themselves prefer others. DD-PBE0 is PBE0 with 1/ε∞ of exact exchange. The guest is one added atom, and a charge is the whole cell's. The barriers missed their check, as singly charged ions' barriers in SiO₂ and As₂Se₃ were about a quarter too low, and most other films and charges are unchecked. Cells scatter by about 20%, and barriers over 2.8 eV are usually too high, as lower chains are missed."], "members": [{"member": "Ca", "r²SCAN": 1.54, "r²SCAN+rVV10": 1.55, "PBEsol": 1.49, "HSE06": 1.52, "DD-PBE0": 1.53}, {"member": "Sr", "note": "r²SCAN's cells give 1.60, 1.66 and 1.24.", "r²SCAN": 1.5, "r²SCAN+rVV10": 1.5, "HSE06": 1.48, "DD-PBE0": 1.53}, {"member": "Ba", "note": "r²SCAN's cells give 1.39, 2.15 and 1.23.", "r²SCAN": 1.59, "r²SCAN+rVV10": 1.62, "PBEsol": 1.54, "HSE06": 1.55, "DD-PBE0": 1.62}]}]}